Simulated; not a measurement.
{"formula": "TlWBr6", "space_group": "C2/c", "property": "magnetic ground state among collinear orders", "method": {"name": "r²SCAN+U+rVV10 (U = 3 eV on W)", "program": "dft", "known_error": "On oxides and halides with a U in our tests, it told rightly whether a magnet has a net moment or is an antiferromagnet in 158 of 184, missed measured ordered moments by 0.3 μB on average, and gave an order to 10 of 11 that really have none. Its competing phases and elements may have used any of our builds. Put on one zero, their energies agreed within 0.13 meV per atom in nine of ten, but about one magnetic run in fifty ended in another state."}, "notes": ["The moments are spins alone, and a site's is that within a sphere whose radius is about 0.4 of its atom's shortest bond. That holds only a third to three quarters of a 4d or 5d ion's spin.", "A label such as Br1 counts that element's sites, in the structure's order.", "The values with spin–orbit coupling rest on a further run, with no atom moved and the spins started along c. All the others leave it out.", "The magnetic orders were compared without spin–orbit coupling, which is strong on W, and can change which is lowest."], "caution": "Some of these results are doubtful; see the notes after them.", "structure": {"cell": {"a": 10.19, "b": 8.726, "c": 11.419, "beta": 95.18}, "sites": [["Tl", "4e", 0, 0.507, 0.25], ["W", "4c", 0.25, 0.25, 0], ["Br", "8f", 0.0282, 0.1722, 0.9174], ["Br", "8f", 0.1857, 0.2032, 0.206], ["Br", "8f", 0.1803, 0.4731, 0.5059]], "relaxed_in": "r²SCAN+U+rVV10 (U = 3 eV on W)", "starting_structure": "a calculated one from the Alexandria database"}, "values": {"magnetic_order": "antiferromagnetic", "kind_of_order_is_decided_in_this_method": false, "net_moment_μB_per_formula_unit": 0.0, "site_moments_μB": {"W": [0.76, -0.76], "Br1": [0.03, -0.03]}, "with_spin_orbit": {"sizes_of_spin_moments_μB": {"W": 0.74}}, "without_it_on_the_same_k_points": {"sizes_of_spin_moments_μB": {"W": 0.76}}, "list_of_orders": [{"order": "the ground state's order (spins opposed in all of the W–W pairs at 6.71 Å and none at 7.19 Å)", "energy_meV_per_magnetic_atom": -0.4}, {"order": "parallel spins", "energy_meV_per_magnetic_atom": 0}, {"order": "spins opposed in all of the W–W pairs at 6.71 Å and half at 7.19 Å", "energy_meV_per_magnetic_atom": 0.5}, {"order": "spins opposed in half of the W–W pairs at 6.71 Å and half at 7.19 Å", "energy_meV_per_magnetic_atom": 1.2}]}, "ground_state": {"method": "r²SCAN+U+rVV10", "program": "dft", "energy_above_hull_meV_per_atom": 12}, "notes_on_the_results": {"notes": ["By their coarse meshes of k-points, the list's energies can be several meV off.", "The crystal's relaxation moved far from the starting structure.", "The magnetic order is undecided, since the lowest states are too close to rank with confidence. One of them has a net moment of 1.0 μB per formula unit, and the values are for another. Spins are opposed in all of the W–W pairs at 6.71 Å and in none at 7.19 Å. The spins form alternating (100) layers, 5.1 Å apart. With its spins parallel, the net moment is 1.00 μB per formula unit, which counts the spin outside the spheres too.", "This is the lowest state found from 13 collinear starts. The list's distances and energies, per W, are from rougher runs with fewer k-points, on the structure relaxed from parallel spins. With the full k-points, and relaxed only where that promised a gain, this state lies 0.4 meV per W below parallel spins. Relaxing this order promised next to no gain, so its structure is the one to which the parallel start relaxed. The gap depends on the order: in r²SCAN+U+rVV10 and on the same k-points, another state, with a net moment of 1.0 μB per formula unit, has a gap that is 0.43 eV narrower. The list leaves out further states, from +1.3 up.", "The electrons with a U may settle in several states, and this is the lowest that a search found in this cell.", "The gap in r²SCAN+U+rVV10 may be too narrow, but a U on Mo or W can also open a gap in a crystal that is really a metal."]}}